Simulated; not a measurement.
{"formula": "MgGeO3", "space_group": "Cmcm", "property": "point defect", "of": {"defect": "interstitial H"}, "method": {"name": "HSE06 supercell at one k-point, with the atoms held where r²SCAN left them after a search in PBEsol, and corrected for its size", "program": "VASP 6.6.1, with our DFT code for the band gap and the permittivities, and pydefect 0.10.1 for the correction", "known_error": "This sort of defect wasn't checked systematically, but donors' levels deeper than 0.1 eV were 0.3 eV from measured ones on average, and anion vacancies' 0.5 eV."}, "notes": ["Charges from +1 to −1 were calculated, in a supercell of 120 atoms whose images lie 10.9 Å apart. There, at one mean-value k-point, away from Γ, VASP relaxed twelve defect structures with PBEsol, and then, with r²SCAN, the best at each charge that the defect held. A relaxation stops, often at its first step in the second functional, once it is predicted to gain under 4 meV more in the first or 8 meV in the second, and that gain is counted. One that runs out of steps may have up to 50 meV left. The size correction (after Kumagai and Oba) uses a static permittivity of 11 to 36 by axis.", "Only its likeliest places were calculated, so a lower one may have been missed. Only the nearest neighbours are listed, so longer bonds may be left out.", "The remaining notes are on the crystal's structure and ground state.", "The gap in r²SCAN is typically 20 to 30% too narrow, by our tests."], "caution": "Some of these results are doubtful; see the notes after them.", "structure": {"cell": {"a": 2.809, "b": 9.342, "c": 6.931}, "sites": [["Mg", "4c", 0, 0.26, 0.25], ["Ge", "4a", 0, 0, 0], ["O", "4c", 0, 0.9169, 0.25], ["O", "8f", 0, 0.3691, 0.5599]], "relaxed_in": "r²SCAN", "starting_structure": "a calculated one from the Materials Project"}, "values": {"host_band_gap_eV": 4.73, "stable_charges": [1, 0], "further_charges_may_be_stable": true, "transition_levels": [{"charges": "+1/0", "above_valence_band_eV": 4.72, "below_conduction_band_eV": 0.01, "kind": "shallow donor"}]}, "ground_state": {"method": "r²SCAN", "program": "our DFT code", "energy_above_hull_meV_per_atom": 140, "magnetic_order": "none"}, "notes_on_the_results": {"notes": ["VASP then ran HSE06 on three of the defect's structures and on the perfect cell, with the atoms held. Those are the states that were stable in r²SCAN or might become so, and the hybrid hasn't tested any other charge. The valence-band top is the perfect cell's highest level, moved by r²SCAN's step from its k-point to the true top, and the gap of 4.7 eV is HSE06's by our DFT code.", "As the Fermi level rises through the gap, the defect's charge goes from +1 to 0. (+1/0) is shallow: no deeper state of its electron was found, and a hydrogen-like model with a calculated band mass of 0.31 free-electron masses binds it by roughly 0.013 eV. No negative state was found to be stable in the gap (but no starting structure put a second electron into the first one's distortion).", "Counting from the valence-band top, the study from r²SCAN's energies, in the same gap, has (+1/0) at 4.55 eV. That study's energy at a charge of 0 isn't plain r²SCAN's, whose self-interaction tends to spread a carrier. The trapped electron's energy is taken from its orbital, as calculated in the same structure without that carrier. Not all of that study's levels are settled.", "At a charge of +1, it has 2 O at 1.11 to 1.31 Å.", "A shallow level's depth isn't the hybrid's own, since the model takes its mass and permittivity from the study in r²SCAN. HSE06 often makes so wide a gap too narrow, by a few tenths of an eV or, in the widest, by over 2 eV, so levels may lie further from one edge or both than is given, and one just inside the true gap may be missed.", "The remaining notes are on the crystal's structure and ground state.", "The crystal lies 140 meV per atom above another structure of this formula, a measured one (COD 9000963) in space group C2/c."]}, "run_times": {"this_property": ["Our DFT code, r²SCAN single point (10 atoms, 120 k-points): 8 s on 4 vCPUs (AMD EPYC).", "Our DFT code, HSE06 single point with band energies (10 atoms, 81 k-points, bands at 4 k-points): 24 s on 16 vCPUs (AMD EPYC).", "Our DFT code, r²SCAN single point with band energies (10 atoms, 300 k-points, bands at 4 k-points): 18 s on 4 vCPUs (AMD EPYC).", "Our DFT code, r²SCAN DFPT Γ-point phonons, permittivity and Born charges with their ground state (10 atoms, 120 k-points, further k-points of its own for the field's response): 12 s on 16 vCPUs (AMD EPYC).", "pydefect, finite-size charge corrections, 18 runs: 2 to 3 s each on 4 vCPUs (AMD EPYC), summing to 41 s.", "Its runs, timed or not, include those on the perfect crystal, and the semilocal search for the defect's structures."]}}